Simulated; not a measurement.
{"formula": "Sc2MgPd4Sn", "space_group": "R-3m", "property": "optical response and colour of a metal", "method": {"name": "r²SCAN", "program": "dft", "known_error": "In our tests on 21 metals, its reflectance near 633 nm missed the measured one by 4 percentage points in the median, but by 19 to 28 in copper, TiN and AuAl₂, and in an earlier test by 38 in VN."}, "notes": ["The spectrum is that of independent particles, without local fields or spin–orbit coupling. The free electrons' damping isn't calculated, but taken as 0.1 eV. The transitions between bands are smeared by 0.1 eV, and their lifetimes, which would smooth peaks and dips, are left out.", "A reflectance is a flat surface's at normal incidence, and the colour is that of its mirror reflection in daylight. They and ε are means over polarisations. The film is free-standing and has that mean ε, and the sunlight is AM1.5G. The sphere is far smaller than the wavelength, and a value for a range is a mean over photon energy. The dip is the lowest clear local minimum from 390 to 750 nm, and its place is only rough.", "The lowest plasmon is taken as the first energy at which ε₁ rises through zero with an ε₂ under 2, or under 5 if that zero is sharp. The strongest peak of energy loss can lie far higher. Over 8 eV ε₁ often grazes zero, so the plasmon can be many eV wide, and another zero could have counted. Its energy hasn't been tested against measurement."], "structure": {"cell": {"a": 4.583, "c": 22.628}, "sites": [["Sc", "6c", 0, 0, 0.25], ["Mg", "3a", 0, 0, 0], ["Pd", "6c", 0, 0, 0.1226], ["Pd", "6c", 0, 0, 0.3728], ["Sn", "3b", 0, 0, 0.5]], "relaxed_in": "r²SCAN", "starting_structure": "a calculated one from the Alexandria database"}, "values": {"unscreened_plasma_energy_of_free_electrons_eV": 4.35, "least_unscreened_plasma_energy_over_polarisations_eV": 3.73, "polarisation_of_plasmon_and_onset": "across c", "lowest_plasmon_eV": 12.0, "interband_onset_eV": null, "reflectance_percent": {"450 nm": 35, "550 nm": 33, "633 nm": 50, "650 nm": 54}, "permittivity_at_633_nm": {"ε1": -3.4, "ε2": 6.5}, "dip_in_reflectance": {"wavelength_nm": 540, "reflectance_percent": 33}, "interband_ε2": {"0.5 eV": 87, "0.75 eV": 53, "1 eV": 39, "1.25 eV": 25, "1.5 eV": 12, "2 eV": 6.3, "3 eV": 9.5, "5 eV": 11}, "plasmonic_quality_−ε1/ε2_at_633_nm": 0.52, "colour_CIELAB": {"L*": 67, "a*": 10, "b*": 2, "C*": 10}, "sunlight_absorbed_by_an_opaque_piece_percent": 40, "daylight_through_a_10_nm_film_percent": 50, "width_of_hyperbolic_range_eV": 0.0, "absorption_of_a_small_sphere_in_water_um2_per_um3": {"400 to 700 nm": 24, "700 to 1350 nm": 5.5}, "mean_interband_ε2_from_800_to_2500_nm": 39}, "ground_state": {"method": "r²SCAN", "program": "dft", "energy_above_hull_meV_per_atom": 0, "magnetic_order": "none"}, "notes_on_the_results": {"notes": ["The free electrons' plasma energy is 4.35 eV (4.6 across c and 3.7 along c). The plasmon is given for light polarised across c, where the crystal conducts best. That polarisation's ε₁ first rises through zero at 2.19 eV, but with an ε₂ of 6.7 that is too damped to count as a plasmon. The lowest zero that is sharp, or has little loss, is the plasmon at 12.00 eV.", "Up to 8 eV, the mean ε₂ of the transitions between bands has local peaks of 12 at 3.9 eV and 11 at 5.0 eV. For light polarised across c, the ε₂ of the transitions between bands is already over 1 at 0.3 eV, the lowest energy that is looked at, so no onset is given. A clear window, in which it stays under 1 just above the plasmon, is looked for only where the plasmon lies under 5 eV.", "Between 0.5 and 5 eV, a small sphere of it in water absorbs with its most prominent peak at 1.98 eV, where its cross-section for each volume is 32 μm² per μm³ and ε is −3.0 + 6.0i. By 5 eV that cross-section has risen further, to 44. The sphere's plasmon needs ε₁ near −3.5 and a small ε₂.", "From 4.28 eV to 4.53 eV, ε₁ is negative for one polarisation and positive for another, and that is the widest of several such stretches. But to count as hyperbolic it has to be larger in size than ε₂ in both, and no such range is 0.05 eV wide. Within that stretch it comes nearest at 4.42 eV, where ε is −0.63 + 8.6i across c and 0.67 + 9.0i along c."]}, "run_times": {"this_property": ["r²SCAN single point with independent-particle optics (8 atoms, 500 k-points, 131 bands, k·p interpolation between the k-points): 94 s on 4 vCPUs (AMD EPYC)."]}}